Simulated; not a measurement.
{"series": "Core levels after adsorption of compounds of Zr on bare Ge(100), with buckled dimers (p(2×2))", "what_changes": "the ligands", "about": "These values are gathered from the members' own records, and the series may have further members that aren't given here. A pair of members is compared in the methods that have both. The methods disagree on it if two put it in opposite orders, each by more than any stated margin, and it's otherwise too close to tell if one is within that margin. Signs are counted likewise. A percentage is null where the mean size is within the margin. Agreement between methods doesn't show that they're right.", "quantities": [{"quantity": "Zr 3d5/2 binding energy from the clean face's vacuum level, in eV", "methods_and_checks": ["Plane-wave PAW DFT in VASP 6.6.1, as the difference of total energies with and without a core hole, corrected on a surface for the hole's periodic images. Each functional takes the same structure, which r²SCAN+rVV10 in our DFT code relaxed, mostly from a learned potential's proposal. Each element's binding energies are tied to one measured line, so the functionals' agreement on their size shows little, and it's their changes between members that test them. The runs have a frozen core, and on our test molecules r²SCAN's 2p shifts of Al, Si, P and S were on average 6 to 7% larger than all-electron PySCF's, by up to 0.6 eV, and some metals' were off by as large a share or more. A small shift whose initial- and final-state parts nearly cancel can be off by a larger one. A member with unlike atoms of an element gives the sort that its note names. Unless the quantity names an element, that atom can be of another element from one member to the next, as the one that binds comes first. Outside metals each face has its own zero, its vacuum level, so a change of binding energy between faces includes that of their potentials, and spectra wouldn't show it as it stands. Members can differ in their site and coverage, and their own records have the known errors."], "members": [{"member": "ZrCl4", "note": "3d5/2 of Zr in ZrCl4, bonded to 4 Cl, and to Ge of the surface; its own record has a doubt; its sort is unchecked against measurements. Its energy was slow to settle, probably as electrons drifted into a level that the hole pulls down, so every functional's value may include some or all of that transfer.", "r²SCAN": 186.22, "HSE06": 186.14, "PBEsol": 185.85}, {"member": "Zr(NMe2)4", "note": "3d5/2 of Zr in Zr(NMe2)4, bonded to 4 N, and to 2 Ge of the surface; its own record has a doubt; its sort is unchecked against measurements. Its energy was slow to settle, probably as electrons drifted into a level that the hole pulls down, so every functional's value may include some or all of that transfer.", "HSE06": 185.73, "PBEsol": 185.37}, {"member": "ZrCp(NMe2)3", "note": "3d5/2 of Zr in ZrCp(NMe2)3, bonded to 3 N and 5 C; its own record has a doubt; its sort is unchecked against measurements. Its energy was slow to settle, probably as electrons drifted into a level that the hole pulls down, so every functional's value may include some or all of that transfer.", "r²SCAN": 186.7, "HSE06": 186.68, "PBEsol": 186.35}]}, {"quantity": "shift of the named atom's line from the free molecule's, in eV", "methods_and_checks": ["Plane-wave PAW DFT in VASP 6.6.1, as the difference of total energies with and without a core hole, corrected on a surface for the hole's periodic images. Each functional takes the same structure, which r²SCAN+rVV10 in our DFT code relaxed, mostly from a learned potential's proposal. Each element's binding energies are tied to one measured line, so the functionals' agreement on their size shows little, and it's their changes between members that test them. The runs have a frozen core, and on our test molecules r²SCAN's 2p shifts of Al, Si, P and S were on average 6 to 7% larger than all-electron PySCF's, by up to 0.6 eV, and some metals' were off by as large a share or more. A small shift whose initial- and final-state parts nearly cancel can be off by a larger one. A member with unlike atoms of an element gives the sort that its note names. Unless the quantity names an element, that atom can be of another element from one member to the next, as the one that binds comes first. Outside metals each face has its own zero, its vacuum level, so a change of binding energy between faces includes that of their potentials, and spectra wouldn't show it as it stands. Members can differ in their site and coverage, and their own records have the known errors."], "members": [{"member": "ZrCl4", "note": "3d5/2 of Zr in ZrCl4, bonded to 4 Cl, and to Ge of the surface; counted from free ZrCl4's Zr bonded to 4 Cl; its own record has a doubt; its sort is unchecked against measurements. Its energy was slow to settle, probably as electrons drifted into a level that the hole pulls down, so every functional's value may include some or all of that transfer.", "r²SCAN": -3.13, "HSE06": -3.21, "PBEsol": -3.11}, {"member": "Zr(NMe2)4", "note": "3d5/2 of Zr in Zr(NMe2)4, bonded to 4 N, and to 2 Ge of the surface; counted from free Zr(NMe2)4's Zr bonded to 4 N; its own record has a doubt; its sort is unchecked against measurements. Its energy was slow to settle, probably as electrons drifted into a level that the hole pulls down, so every functional's value may include some or all of that transfer.", "HSE06": 0.51, "PBEsol": 0.44}, {"member": "ZrCp(NMe2)3", "note": "3d5/2 of Zr in ZrCp(NMe2)3, bonded to 3 N and 5 C; counted from free ZrCp(NMe2)3's Zr bonded to 3 N and 5 C; its own record has a doubt; its sort is unchecked against measurements. Its energy was slow to settle, probably as electrons drifted into a level that the hole pulls down, so every functional's value may include some or all of that transfer.", "r²SCAN": 1.24, "HSE06": 1.28, "PBEsol": 1.16}]}, {"quantity": "shift from the substrate's own line, of a surface atom that the species has changed, in eV", "methods_and_checks": ["Plane-wave PAW DFT in VASP 6.6.1, as the difference of total energies with and without a core hole, corrected on a surface for the hole's periodic images. Each functional takes the same structure, which r²SCAN+rVV10 in our DFT code relaxed, mostly from a learned potential's proposal. Each element's binding energies are tied to one measured line, so the functionals' agreement on their size shows little, and it's their changes between members that test them. The runs have a frozen core, and on our test molecules r²SCAN's 2p shifts of Al, Si, P and S were on average 6 to 7% larger than all-electron PySCF's, by up to 0.6 eV, and some metals' were off by as large a share or more. A small shift whose initial- and final-state parts nearly cancel can be off by a larger one. A member with unlike atoms of an element gives the sort that its note names. Unless the quantity names an element, that atom can be of another element from one member to the next, as the one that binds comes first. Outside metals each face has its own zero, its vacuum level, so a change of binding energy between faces includes that of their potentials, and spectra wouldn't show it as it stands. Members can differ in their site and coverage, and their own records have the known errors."], "members": [{"member": "ZrCl4", "note": "3d5/2 of surface Ge bonded to 3 Ge, and to Cl of the species; its sort is unchecked against measurements", "r²SCAN": 0.46, "HSE06": 0.53, "PBEsol": 0.4}, {"member": "Zr(NMe2)4", "note": "3d5/2 of surface Ge bonded to 3 Ge, and to N of the species; its sort is unchecked against measurements", "r²SCAN": 0.22, "HSE06": 0.24, "PBEsol": 0.18}, {"member": "ZrCp(NMe2)3", "note": "3d5/2 of surface Ge bonded to 3 Ge, and to N of the species; its sort is unchecked against measurements", "r²SCAN": 0.42, "HSE06": 0.46, "PBEsol": 0.34}], "agreement": {"margin": 0.1, "all methods": {"on_each_member's_sign": {"agree": 3, "disagree": 0}, "on_each_pair's_order": {"agree": 2, "disagree": 0, "too_close_to_tell": 1}}, "HSE06 against r²SCAN": {"on_each_member's_sign": {"agree": 3, "disagree": 0}, "on_each_pair's_order": {"agree": 2, "disagree": 0, "too_close_to_tell": 1}, "mean_difference": 0.0433, "mean_absolute_difference_as_percent_of_the_mean_size": 11.8, "mean_absolute_difference_in_changes_between_members_as_percent_of_their_mean_size": 20.8}, "PBEsol against r²SCAN": {"on_each_member's_sign": {"agree": 3, "disagree": 0}, "on_each_pair's_order": {"agree": 2, "disagree": 0, "too_close_to_tell": 1}, "mean_difference": -0.06, "mean_absolute_difference_as_percent_of_the_mean_size": 16.4, "mean_absolute_difference_in_changes_between_members_as_percent_of_their_mean_size": 16.7}}}, {"quantity": "N 1s binding energy from the clean face's vacuum level, in eV", "methods_and_checks": ["Plane-wave PAW DFT in VASP 6.6.1, as the difference of total energies with and without a core hole, corrected on a surface for the hole's periodic images. Each functional takes the same structure, which r²SCAN+rVV10 in our DFT code relaxed, mostly from a learned potential's proposal. Each element's binding energies are tied to one measured line, so the functionals' agreement on their size shows little, and it's their changes between members that test them. The runs have a frozen core, and on our test molecules r²SCAN's 2p shifts of Al, Si, P and S were on average 6 to 7% larger than all-electron PySCF's, by up to 0.6 eV, and some metals' were off by as large a share or more. A small shift whose initial- and final-state parts nearly cancel can be off by a larger one. A member with unlike atoms of an element gives the sort that its note names. Unless the quantity names an element, that atom can be of another element from one member to the next, as the one that binds comes first. Outside metals each face has its own zero, its vacuum level, so a change of binding energy between faces includes that of their potentials, and spectra wouldn't show it as it stands. Members can differ in their site and coverage, and their own records have the known errors."], "members": [{"member": "Zr(NMe2)4", "note": "1s of N in Zr(NMe2)4, bonded to 2 C and Zr, and to Ge of the surface; its sort is unchecked against measurements", "r²SCAN": 403.71, "HSE06": 403.71, "PBEsol": 403.76}, {"member": "ZrCp(NMe2)3", "note": "1s of N in ZrCp(NMe2)3, bonded to 2 C and Zr, and to Ge of the surface; its sort is unchecked against measurements", "r²SCAN": 404.15, "HSE06": 404.18, "PBEsol": 404.18}], "agreement": {"margin": 0.1, "all methods": {"on_each_member's_sign": {"agree": 2, "disagree": 0}, "on_each_pair's_order": {"agree": 1, "disagree": 0}}, "HSE06 against r²SCAN": {"on_each_member's_sign": {"agree": 2, "disagree": 0}, "on_each_pair's_order": {"agree": 1, "disagree": 0}, "mean_difference": 0.015, "mean_absolute_difference_as_percent_of_the_mean_size": 0.0, "mean_absolute_difference_in_changes_between_members_as_percent_of_their_mean_size": 6.8}, "PBEsol against r²SCAN": {"on_each_member's_sign": {"agree": 2, "disagree": 0}, "on_each_pair's_order": {"agree": 1, "disagree": 0}, "mean_difference": 0.04, "mean_absolute_difference_as_percent_of_the_mean_size": 0.0, "mean_absolute_difference_in_changes_between_members_as_percent_of_their_mean_size": 4.5}}}, {"quantity": "C 1s binding energy from the clean face's vacuum level, in eV", "methods_and_checks": ["Plane-wave PAW DFT in VASP 6.6.1, as the difference of total energies with and without a core hole, corrected on a surface for the hole's periodic images. Each functional takes the same structure, which r²SCAN+rVV10 in our DFT code relaxed, mostly from a learned potential's proposal. Each element's binding energies are tied to one measured line, so the functionals' agreement on their size shows little, and it's their changes between members that test them. The runs have a frozen core, and on our test molecules r²SCAN's 2p shifts of Al, Si, P and S were on average 6 to 7% larger than all-electron PySCF's, by up to 0.6 eV, and some metals' were off by as large a share or more. A small shift whose initial- and final-state parts nearly cancel can be off by a larger one. A member with unlike atoms of an element gives the sort that its note names. Unless the quantity names an element, that atom can be of another element from one member to the next, as the one that binds comes first. Outside metals each face has its own zero, its vacuum level, so a change of binding energy between faces includes that of their potentials, and spectra wouldn't show it as it stands. Members can differ in their site and coverage, and their own records have the known errors."], "members": [{"member": "Zr(NMe2)4", "note": "1s of C in Zr(NMe2)4, bonded to 3 H and N; its sort is unchecked against measurements", "r²SCAN": 290.52, "HSE06": 290.48, "PBEsol": 290.38}, {"member": "ZrCp(NMe2)3", "note": "1s of C in ZrCp(NMe2)3, bonded to 3 H and N; its sort is unchecked against measurements", "r²SCAN": 290.82, "HSE06": 290.83, "PBEsol": 290.61}], "agreement": {"margin": 0.1, "all methods": {"on_each_member's_sign": {"agree": 2, "disagree": 0}, "on_each_pair's_order": {"agree": 1, "disagree": 0}}, "HSE06 against r²SCAN": {"on_each_member's_sign": {"agree": 2, "disagree": 0}, "on_each_pair's_order": {"agree": 1, "disagree": 0}, "mean_difference": -0.015, "mean_absolute_difference_as_percent_of_the_mean_size": 0.0, "mean_absolute_difference_in_changes_between_members_as_percent_of_their_mean_size": 16.7}, "PBEsol against r²SCAN": {"on_each_member's_sign": {"agree": 2, "disagree": 0}, "on_each_pair's_order": {"agree": 1, "disagree": 0}, "mean_difference": -0.175, "mean_absolute_difference_as_percent_of_the_mean_size": 0.1, "mean_absolute_difference_in_changes_between_members_as_percent_of_their_mean_size": 23.3}}}]}